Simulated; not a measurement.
{"formula": "Ag2CuVTe4", "space_group": "P-42m", "property": "surface energy and band edges", "of": {"face": "(1 0 0)", "termination": "half a plane of Ag, with 2 Te at 1.66 Å beneath it as cut"}, "method": {"name": "r²SCAN+rVV10 on a slab, with HSE06 for the band edges that are marked so", "program": "dft", "known_error": "In our tests on ten faces, ionisation energies were on average 0.4 eV off in HSE06 and 0.8 in r²SCAN, and up to 1.1 and 1.7 too low (MgO), and seven faces' affinities 0.3 and 0.4 eV off on average, and up to 0.9 and 1.2; the surface energy is untested."}, "notes": ["The band edges are the crystal's own, and leave out the face's states in the gap.", "The cut leaves half of one plane on each side, and a face that ends in a whole plane can have very different values.", "The cut breaks 5.4 Ag–Te (2.71 Å) bonds per nm², besides 2.7 Ag–V (3.14 Å) contacts, for the two new faces together.", "The slab is bare and stoichiometric. A learned potential (PET-OMat) chose its cut and starting positions, from which r²SCAN+rVV10 relaxed it, with its middle held. A reconstruction may have been missed.", "The values leave out spin–orbit coupling.", "The remaining notes are on the crystal's structure and ground state.", "r²SCAN+rVV10 puts Cu's and Ag's filled d levels too high, so such a compound's gap is typically 0.6 to 1.1 eV too narrow, and can close."], "caution": "Some of these results are doubtful; see the notes after them.", "values": {"surface_energy_J_per_m2": 0.43, "ionisation_energy_eV": 4.21, "electron_affinity_eV": 3.6, "ionisation_energy_hse06_eV": 4.39, "electron_affinity_hse06_eV": 3.27, "gap_at_face_eV": 0.48, "empty_surface_states_below_conduction_bottom_eV": 0.13, "tensile_surface_stress_averaged_over_directions_N_per_m": 0.2, "outer_atoms_move_out_from_slab_middle_A": {"Ag": -0.29}}, "structure": {"cell": {"a": 6.275, "c": 5.911}, "sites": [["Ag", "2e", 0.5, 0, 0], ["Cu", "1b", 0.5, 0.5, 0.5], ["V", "1d", 0.5, 0.5, 0], ["Te", "4n", 0.2643, 0.2643, 0.2625]], "relaxed_in": "r²SCAN+rVV10", "starting_structure": "a calculated one, made by putting other elements into a structure from the Materials Project or the Crystallography Open Database and relaxing it with the learned potential PET-OMat", "slab": {"atoms": 48, "thickness_A": 18.8, "surface_cell": {"a": 8.62, "b": 8.62, "gamma": 86.6}}}, "ground_state": {"method": "r²SCAN+rVV10", "program": "dft", "energy_above_hull_meV_per_atom": 63, "magnetic_order": "none"}, "notes_on_the_results": {"notes": ["Another cut of this face, which the learned potential puts about as low or lower, wasn't calculated to the end or failed a check.", "The remaining notes are on the crystal's structure and ground state.", "The crystal's relaxation began in space group Cmm2 with 8 atoms in the primitive cell, and ended within 0.03 Å of the higher symmetry of space group P-42m."]}, "run_times": {"this_property": ["The learned potential PET-OMat, first guess at the structure, which DFT may not use (8 atoms): 13 s on 4 vCPUs (AMD EPYC).", "The learned potential PET-OMat, screening and relaxations of candidate slabs, 3 runs (at most 128 atoms): from 65 s (1 face) to 3.4 min (12 faces) on 16 vCPUs, summing to 5.7 min.", "r²SCAN+rVV10 single point, 21 runs: from 17 s (24 atoms, 9 k-points, cell with vacuum) to 3.1 min (24 atoms, 90 k-points, cell with vacuum) on 16 vCPUs, summing to 30 min.", "r²SCAN+rVV10 single point, 4 runs: from 11 s (8 atoms, 150 k-points) to 56 s (32 atoms, 4 k-points, cell with vacuum) on 4 vCPUs, summing to 96 s.", "r²SCAN+rVV10 relaxation in a fixed cell, 7 runs (cell with vacuum): from 30 s (24 atoms, 9 k-points, 6 steps) to 4.8 min (40 atoms, 25 k-points, 5 steps) on 16 vCPUs, summing to 12 min.", "r²SCAN+rVV10 single point with band energies, 3 runs (cell with vacuum): from 1.8 min (64 atoms, 16 k-points, bands at 16 k-points) to 4.1 min (40 atoms, 49 k-points, bands at 13 k-points) on 16 vCPUs, summing to 8.9 min.", "r²SCAN+rVV10 single point with band energies, 2 runs (8 atoms, bands at 1 k-point): 9 s (90 k-points) and 9 s (108 k-points) on 4 vCPUs (AMD EPYC).", "HSE06 single point with band energies (8 atoms, 90 k-points, bands at 6 k-points): 45 s on 16 vCPUs (Intel Xeon).", "HSE06 single point, 3 runs (cell with vacuum): from 1.8 min (32 atoms, 4 k-points) to 3.8 min (48 atoms, 4 k-points) on 16 vCPUs (Intel Xeon), summing to 9.3 min.", "Together these used 18 vCPU-hours.", "These runs were for 6 cuts of its faces together."]}}